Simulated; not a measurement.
{"formula": "Li2B4O7", "space_group": "I4_1cd", "property": "the elastic constants, and the bulk, shear and Young's moduli", "method": {"name": "small strains, starting from the crystal as relaxed in MS2", "program": "VASP 6.6.1", "run_in": "MS2", "as_run": ["VASP strained the relaxed crystal, in MS2."], "by_quantity": ["bulk modulus: MS2, Hill's mean"], "in_general": "The cell is strained slightly along each independent direction, its atoms are relaxed, and the elastic constants are read from the stresses, in the ground state's own method and magnetic order. The moduli are Hill's means for a dense polycrystal at 0 K. They say how a perfect crystal gives at first, and nothing of when it yields or breaks. Our DFT code, VASP or ABINIT gives the forces and stresses, and our own scripts fit the constants to them. Outside our DFT code they also relax the atoms, and they correct VASP's stress for its cutoff."}, "notes": ["VASP strained the relaxed crystal, in MS2."], "values": {"bulk_modulus_in_GPa": 42, "shear_modulus_in_GPa": 46, "Young's_modulus_in_GPa": 101}, "structure": {"cell": {"a": 9.439, "c": 10.543}, "sites": [["Li", "16b", 0.1611, 0.1766, 0], ["B", "16b", 0.05, 0.1131, 0.7445], ["B", "16b", 0.0829, 0.3315, 0.6123], ["O", "8a", 0, 0, 0.1653], ["O", "16b", 0.0603, 0.3445, 0.0921], ["O", "16b", 0.0712, 0.1772, 0.3159], ["O", "16b", 0.1337, 0.2202, 0.6793]], "relaxed_in": "MS2", "starting_structure": "a measured one from the Crystallography Open Database"}, "notes_on_the_results": {"notes": ["Elastic constants in GPa (atoms relaxed under strains of about 1%, x along a and y in the plane of a and b): C₁₁ = 133, C₁₂ = 0.8, C₁₃ = 24.8, C₃₃ = 43.6, C₄₄ = 58.0, C₆₆ = 59.2.", "A polycrystal, by Hill's mean: bulk modulus 41.7 GPa, shear modulus 46.0 GPa, Young's modulus 101 GPa, Poisson's ratio 0.10."]}, "run_times": {"this_calculation": ["The learned potential PET-OMat, finite-difference Hessian to precondition DFT's relaxation, 5 runs (52 atoms): 12 to 38 s each on 4 vCPUs (AMD EPYC), summing to 2.4 min.", "VASP, MS2 relaxation in a fixed cell for the elastic constants, 5 runs (52 atoms, 45 k-points): from 13 min (3 steps) to 52 min (8 steps) on 16 vCPUs, summing to 2.7 h.", "Together these used 44 vCPU-hours."]}}